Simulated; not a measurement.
{"formula": "Eu2Zn2O2SeS", "space_group": "P3m1", "property": "band gap", "method": {"name": "HSE06, without phonons or spin–orbit coupling", "program": "our DFT code", "known_error": "In our tests on three rock-salt chalcogenides of divalent europium, HSE06's gap was 1 to 1.5 eV narrower than the measured one, and we have no test on its other compounds."}, "notes": ["The least direct gap is taken within one spin.", "With divalent europium this gap depends on the code: VASP's is usually about 0.3 eV narrower than our DFT code's.", "HSE06 with spin–orbit coupling isn't set up here for magnets.", "The remaining notes are on the crystal's structure and ground state.", "r²SCAN can make the volume of a compound of divalent Eu 5% too small.", "r²SCAN can choose the wrong magnetic order in a metal."], "caution": "The crystal's structure or ground state is in some doubt; see the notes after the results.", "structure": {"cell": {"a": 3.936, "c": 11.543}, "sites": [["Eu", "1a", 0, 0, 0], ["Eu", "1b", "1/3", "2/3", 0.4848], ["Zn", "1c", "2/3", "1/3", 0.2596], ["Zn", "1c", "2/3", "1/3", 0.773], ["O", "1c", "2/3", "1/3", 0.4247], ["O", "1c", "2/3", "1/3", 0.9379], ["Se", "1a", 0, 0, 0.6894], ["S", "1b", "1/3", "2/3", 0.1917]], "relaxed_in": "r²SCAN", "starting_structure": "a calculated one from the Open Quantum Materials Database"}, "values": {"band_gap_eV": 0.84, "gap_type": "indirect", "valence_top_at": "K", "conduction_bottom_at": "Γ", "least_direct_gap_eV": 1.14, "least_direct_gap_at": "Γ", "band_gap_with_spin_orbit_eV": null}, "ground_state": {"method": "r²SCAN", "program": "our DFT code", "energy_above_hull_meV_per_atom": 27, "band_gap_eV": 0.0, "magnetic_order": "ferromagnetic", "kind_of_order_is_decided_in_this_method": false}, "notes_on_the_results": {"notes": ["Both edges belong to the majority spin.", "The structure was relaxed as a metal's, since r²SCAN leaves it no gap.", "The remaining notes are on the crystal's structure and ground state.", "The magnetic order is undecided, since the lowest states are too close to rank with confidence.", "r²SCAN puts europium's filled 4f states too high, which often closes a gap, and then makes its magnetic order unreliable. In that functional the crystal's electrons nearly fill whole bands, so the real one may well be a semiconductor."]}, "run_times": {"this_property": ["Our DFT code, HSE06 single point with band energies, 2 runs (8 atoms, 144 k-points, bands at 4 k-points, spin-polarised): 2.2 to 2.5 min each on 16 vCPUs (Intel Xeon).", "Our DFT code, PBEsol+U single point, 2 runs (8 atoms, 36 k-points, spin-polarised): 9 to 11 s each on 4 vCPUs (Intel Xeon).", "Our DFT code, PBEsol+U search for the lowest filling of the orbitals (8 atoms, 36 k-points, spin-polarised, light settings): 21 s on 4 vCPUs (Intel Xeon).", "Together these used 78 vCPU-minutes."]}}